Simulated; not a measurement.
{"formula": "Bi6NbO12", "space_group": "R-3", "property": "plasma frequency and Fermi velocity", "method": {"name": "r²SCAN", "program": "The DFT code and BoltzTraP2 26.3.1", "known_error": "In our tests on 28 metals, its plasma frequencies missed the measured ones by 13% in the median and were mostly too high, most of all in the magnets Fe and FeSn, at 1.7 and 2.6 times the measured."}, "notes": ["BoltzTraP2 interpolated the bands from 376 irreducible k-points. The sums over the Fermi surface are at 300 K, without spin–orbit coupling. The plasma frequency is Drude's, unscreened. All electrons are taken to have one mean free path λ, which isn't calculated. Correlations that make electrons heavier are left out."], "values": {"plasma_frequency_eV": 1.46, "rms_fermi_velocity_1e5_m_per_s": 1.49, "resistivity_times_mean_free_path_1e-16_ohm_m2": 39.1, "lowest_plasma_frequency_eV": 0.93, "highest_plasma_frequency_eV": 1.66, "resistivity_times_mean_free_path_along_best_axis_1e-16_ohm_m2": 31.4, "resistivity_times_mean_free_path_along_worst_axis_1e-16_ohm_m2": 76.3}, "structure": {"cell": {"a": 10.321, "c": 9.462}, "sites": [["Bi", "18f", 0.0465, 0.2418, 0.6626], ["Nb", "3a", 0, 0, 0], ["O", "18f", 0.0412, 0.1772, 0.8824], ["O", "18f", 0.039, 0.2021, 0.3845]], "relaxed_in": "r²SCAN", "starting_structure": "a calculated one from the Alexandria database"}, "ground_state": {"method": "r²SCAN", "program": "dft", "energy_above_hull_meV_per_atom": 47, "magnetic_order": "none"}, "notes_on_the_results": {"notes": ["The plasma frequency is 1.66 eV in the ab plane and 0.93 along c, with a root mean square of 1.46.", "The resistivity times λ is 31.4 × 10⁻¹⁶ Ω m² in the ab plane and 76.3 along c, with a harmonic mean of 39.1.", "The remaining notes are on the crystal's structure and ground state.", "The ground state's Fermi level lies about 0.2 eV below a gap of about 3.1 eV, with 1 hole between them for every 19 atoms."]}, "run_times": {"this_property": ["r²SCAN single point with band energies, 5 runs (19 atoms, 160 k-points): from 35 s (bands at 50 k-points) to 47 s (bands at 376 k-points) on 16 vCPUs, summing to 3.2 min.", "BoltzTraP2, band interpolation and Boltzmann transport, 3 runs (19 atoms, 5 bands): from 2 s (50 irreducible k-points) to 2 s (376 irreducible k-points) on 4 vCPUs (AMD EPYC), summing to 6 s.", "Together these used 52 vCPU-minutes."]}}